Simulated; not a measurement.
{"formula": "GeTa(PO4)3", "space_group": "R3c", "property": "orbital make-up of the electronic states", "method": {"name": "r²SCAN, with Löwdin's projections of the states", "program": "our DFT code", "known_error": "In our tests on 61 crystals, our DFT code and VASP agreed within 0.05 eV on a centre and 1 point on a share nine times in ten, but another choice of orbitals often changes a share by 10 to 60% of itself, and typically moves a centre by 0.1 eV, or by 0.3 for an early metal's d and 0.7 for a metal's p."}, "notes": ["Our DFT code projects the states on free atoms' orbitals, made orthogonal by Löwdin's method, and our own script averages over energy, so counts and shares are approximate.", "A shell's centre is the mean energy of the middle 80% of its filled states, over all its element's atoms, and its marks are the means around their 10% and 90% points. Its count includes its share of the bonds, so a formally empty shell has one too.", "What a shell has below the lowest energy that is counted, as in the 2s bands of N, O and F, is left out, so its count can be short.", "Energies are from the valence-band top, and states are counted down to −12 eV, or −17 for Ge 4s. A shell may have gaps between its marks, so its centre is a mean and needn't be a level. Weight in a distant band can pull a mark far out, and the centre too.", "The shares of the highest filled and the lowest empty state are means over any states that are degenerate with them. Those within 0.3 eV can differ, since a flatter band nearby can outweigh that state.", "The rest of the states lies in shells that aren't named, such as most elements' outer s, or in no orbital, as between the atoms. Most metals' empty p shells aren't projected on, so their neighbours' counts and shares take in part of that weight.", "These states are calculated without spin–orbit coupling, which would split Ta 5d.", "The remaining notes are on the crystal's structure and ground state.", "In a wide-gap oxide of Ti, V, Nb, Ta, Mo or W, the gap in r²SCAN is typically 0 to 15% below the measured edge of absorption, by our tests.", "With spin–orbit coupling a gap in r²SCAN is usually too narrow, so it needn't be nearer the real one than the gap without."], "values": {"filled_shells": {"Ge 4s": {"electrons_per_atom": 0.5, "centre_eV": -9.98, "lower_mark_eV": -10.9, "upper_mark_eV": -6.2}, "Ge 4p": {"electrons_per_atom": 1.0, "centre_eV": -6.73, "lower_mark_eV": -9.0, "upper_mark_eV": -3.2}, "Ta 5d": {"electrons_per_atom": 2.3, "centre_eV": -4.8, "lower_mark_eV": -8.5, "upper_mark_eV": -1.9}, "P 3p": {"electrons_per_atom": 1.0, "centre_eV": -5.42, "lower_mark_eV": -7.5, "upper_mark_eV": -2.3}, "O 2p": {"electrons_per_atom": 5.0, "centre_eV": -3.04, "lower_mark_eV": -7.3, "upper_mark_eV": -0.5}}, "shares_within_0.3_eV_of_the_valence_band_top_percent": {"O 2p": 98, "the rest": 1}, "shares_within_0.3_eV_of_the_conduction_band_bottom_percent": {"Ta 5d": 68, "O 2p": 19, "P 3p": 6, "Ge 4s": 1, "the rest": 7}, "shares_of_the_highest_filled_state_percent": {"O 2p": 99, "the rest": 1}, "shares_of_the_lowest_empty_state_percent": {"Ta 5d": 70, "O 2p": 17, "P 3p": 6, "the rest": 7}}, "structure": {"cell": {"a": 8.468, "c": 21.716}, "sites": [["Ge", "6a", 0, 0, -0.0006], ["Ta", "6a", 0, 0, 0.2163], ["P", "18b", 0.0222, 0.2925, 0.104], ["O", "18b", 0.0166, 0.2038, 0.7625], ["O", "18b", 0.0516, 0.2049, 0.0472], ["O", "18b", 0.1608, 0.4727, 0.8279], ["O", "18b", 0.1923, 0.4747, 0.1133]], "relaxed_in": "r²SCAN", "starting_structure": "a calculated one from the Materials Project"}, "ground_state": {"method": "r²SCAN", "program": "our DFT code", "energy_above_hull_meV_per_atom": 0, "magnetic_order": "none"}, "run_times": {"this_property": ["Our DFT code, r²SCAN single point with density of states (34 atoms, 4×4×4 k-mesh, 8×8×8 k-mesh for the density of states): 90 s on 16 vCPUs (AMD EPYC)."]}}